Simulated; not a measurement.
{"formula": "Cs2CeBr2Cl4", "space_group": "I4/mmm", "property": "relaxed structure and formation energy", "method": {"name": "r²SCAN+rVV10", "program": "dft", "known_error": "On compounds with a large volume per atom in our tests, it missed measured formation enthalpies by 0.06 eV per atom and volumes by 1.7% on average. Its competing phases and elements may have used any of our builds. Put on one zero, their energies agreed within 0.13 meV per atom in nine of ten, but about one magnetic run in fifty ended in another state."}, "notes": ["A learned potential took the relaxation's first steps, and DFT finished it. No distortion of lower symmetry was looked for, except any that an order of spins or orbitals brings, so the crystal may be unstable against one.", "The hull is built from a list of measured and predicted phases of these elements, in the same method. Most of those were relaxed by a learned potential and then loosely by DFT, which in a few left the potential's cell as it was.", "The formation energy is relative to bcc Cs, fcc Ce, solid Br₂ and Cl₂ molecules.", "Our list of phases has no other structure of this formula, so none was compared.", "The gap of a halide in r²SCAN+rVV10 is typically 25 to 35% too narrow, by our tests."], "structure": {"cell": {"a": 7.586, "c": 10.575}, "sites": [["Cs", "4d", 0, 0.5, 0.25], ["Ce", "2a", 0, 0, 0], ["Br", "4e", 0, 0, 0.2622], ["Cl", "8h", 0.244, 0.244, 0]], "relaxed_in": "r²SCAN+rVV10", "before_relaxation": {"source": "a calculated one from the Alexandria database", "space_group": "I4/mmm", "cell": {"a": 7.9, "c": 10.997}, "sites": [["Cs", "4d", 0, 0.5, 0.25], ["Ce", "2a", 0, 0, 0], ["Br", "4e", 0, 0, 0.2547], ["Cl", "8h", 0.2355, 0.2355, 0]]}}, "values": {"formation_energy_eV_per_atom": -2.278, "energy_above_hull_meV_per_atom": 7, "cohesive_energy_eV_per_atom": 3.85, "band_gap_eV": 1.62, "gap_is_direct": true, "least_direct_gap_eV": 1.62, "density_g_per_cm3": 3.86, "volume_Å3_per_atom": 33.81, "magnetic_order": "none", "dimensions_of_bonding": 3, "is_polar": false, "nearest_neighbours_Å": {"Ce–Cl": 2.62, "Ce–Br": 2.77, "Cs–Cl": 3.77}, "neighbours": {"Cs": "8 Cl at 3.77 Å and 4 Br at 3.79 Å [CsCl₈Br₄ cuboctahedron]", "Ce": "4 Cl at 2.62 Å and 2 Br at 2.77 Å [CeCl₄Br₂ octahedron]", "Br": "1 Ce at 2.77 Å and 4 Cs at 3.79 Å", "Cl": "1 Ce at 2.62 Å and 4 Cs at 3.77 Å"}, "lowest_mixture_of_other_formulas": [{"formula": "Cs2CeCl6", "space_group": "P-3m1", "share_of_atoms": 0.667, "formation_energy_eV_per_atom": -2.432, "structure_is_from": "the Materials Project"}, {"formula": "Cs2CeBr6", "space_group": "Fm-3m", "share_of_atoms": 0.333, "formation_energy_eV_per_atom": -1.992, "structure_is_by_analogy": true}], "energy_above_that_mixture_meV_per_atom": 7}, "notes_on_the_results": {"notes": ["No moments survive from a start with parallel spins.", "The band gap is direct, at Γ."]}, "run_times": {"relaxation_and_ground_state": ["The learned potential PET-MAD, first guess at the structure, which DFT may not use (9 atoms): 11 s on 4 vCPUs (Intel Xeon).", "r²SCAN+rVV10 single point, 2 runs (9 atoms): 8 s (3×3×3 k-mesh, spin-polarised) and 14 s (5×5×5 k-mesh) on 4 vCPUs.", "r²SCAN+rVV10 relaxation (9 atoms, 3×3×3 k-mesh, 6 steps): 19 s on 4 vCPUs (AMD EPYC).", "r²SCAN+rVV10 single point with band energies, 2 runs (9 atoms, 3×3×3 k-mesh): 13 s (bands at 10 k-points) and 18 s (bands at 37 k-points) on 4 vCPUs (AMD EPYC).", "Together these used 5.5 vCPU-minutes."]}}